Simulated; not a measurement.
{"material": "amorphous Ta₀.₉Sm₀.₁O₂.₄ on monolayer WS₂", "family": "amorphous insulators on monolayer channels", "design": {"channel": "WS2", "host": "Ta", "guest": "Sm", "share": 0.1, "nitrogen": 0}, "what": "one periodic stack of amorphous Ta₀.₉Sm₀.₁O₂.₄ and monolayer WS₂, with two interfaces", "formula": "Sm3Ta27W12H8O76S24", "method": "A stack is periodic, with one perfect trigonal prismatic sheet of 12 formula units between the two faces of a film of the insulator. The film was melted and quenched alone by the learned potential PET-MAD, with every mass set to 25 u, and four hydrogens on each face, which extra anions balance (two H₂O in an oxide). Restraints kept it within 21 Å, the anions apart, and each hydrogen on an anion near its face. That potential, with D3's dispersion, laid the sheet on the film and set the stack's height. Then r²SCAN+rVV10 relaxed its atoms for up to about eight steps at Γ, and r²SCAN at one other k-point lined up the sheet and the film's middle by the potentials at their atoms. The insulator's edges are medians over 6 cells of the glass alone, which PET-MAD quenched and r²SCAN relaxed. They are from PBE0 with 1/ε∞ of exact exchange, in one snapshot of PET-MAD's zero-point and 300 K vibrations. The sheet is cut from the 2H crystal, as r²SCAN+rVV10 relaxes that. Its edges are the free sheet's in HSE06, each moved as spin–orbit coupling moves r²SCAN's. The code is our DFT code, but for the crystal, the spin–orbit shifts and the glass's ε∞, which are VASP's.", "check_against_measurements": {"summary": "This method failed its check, against 20 barriers for holes by photoemission on MoS₂ and WS₂ of one or more layers. A change of insulator was 1.31 eV off (root mean square), where 0.5 was allowed and predicting no change gives 1.28. The values were 1.0 eV off, and the worst, one each of TiO₂ and ZnO, 2.5 eV. Three changes of channel on silica were 0.95 eV off, against 0.57. Six conduction edges by internal photoemission were from 0.4 eV too low to 1.4 eV too high. These figures are from before hydrogen was tethered to the anions in the melt. The channel's gap, which the barrier for electrons subtracts, is unchecked, as are the density, the permittivity and the bonds.", "properties": {}}, "known_limit": "Where our DFT code holds a lanthanide's 4f shell in the core, it uses pslibrary's PAW files with an added f projector. That projector was set by agreement with VASP, so a repeat in VASP isn't wholly independent.", "caveats": ["The barriers rest on the dipoles of the film's faces, which the potential and the assumed amount of hydrogen set, and the standard errors leave that out. The potential feels no long-range field, and nothing keeps a film unpolarised. So a stack's barriers are for the film's middle, between faces whose own can differ by 2 eV. An insulator that is grown on a sheet may meet it quite differently, and its screening of the sheet's gap isn't included.", "A stack has a gap if r²SCAN gives it over 0.3 eV at its one k-point. The others are averaged in, and the mean is unsound if they are the majority.", "The learned potential treated Sm as Y. DFT has Sm with its 4f shell in the core, so the edges leave out any 4f levels.", "By our own rule, a cell is partly crystallised if its cations' strongest Bragg peak is over half a perfect crystal's. Glassy ones have 0.15 to 0.4 of it, and some lie between.", "The hybrid's gaps of these glasses can miss those of real films by about 2 eV either way. Silica's is 9.9 eV against a measured 8.9 (Afanas'ev and Stesmans, 2000).", "The quick quench leaves defects in some films, such as molecules of water, or silicon with under four anions."], "this_stack": {"electron_barrier_ev": 0.558, "hole_barrier_ev": 3.026, "r2scan_gap_at_one_k_point_ev": 2.185}, "mean_of_all_stacks": {"electron_barrier_ev": 0.81, "hole_barrier_ev": 2.774, "percent_with_a_gap": 100.0}, "partly_crystallised": false, "strongest_bragg_peak_of_the_cations": 0.224, "closest_pair_across_without_hydrogen": {"atoms": "S–O", "angstrom": 3.0}, "hydrogens_on_no_anion": 0, "quench_ps": 14.7, "structure_from_learned_potential": {"lattice_angstrom": [[10.97, 0.0, 0.0], [-5.485, 9.5, 0.0], [0.0, 0.0, 26.923]], "sites_fractional": [["W", 0.1672, 0.6745, 0.0599], ["S", 0.8342, 0.3411, 0.0024], ["S", 0.8342, 0.3412, 0.1181], ["W", 0.3335, 0.0068, 0.0604], ["S", 1.0, 0.6732, 0.0019], ["S", 0.0008, 0.6739, 0.118], ["W", 0.1671, 0.1738, 0.06], ["S", 0.8335, 0.8402, 0.0021], ["S", 0.8346, 0.8411, 0.1183], ["W", 0.3343, 0.5072, 0.0597], ["S", 0.0005, 0.1743, 0.0021], ["S", 0.0007, 0.1746, 0.1181], ["W", 0.5008, 0.8407, 0.06], ["S", 0.1666, 0.5073, 0.002], ["S", 0.1679, 0.5079, 0.1173], ["W", 0.5004, 0.3409, 0.0601], ["S", 0.1677, 0.0072, 0.002], ["S", 0.1669, 0.0072, 0.1181], ["W", 0.6673, 0.6747, 0.0606], ["S", 0.3345, 0.3403, 0.0019], ["S", 0.3339, 0.341, 0.1179], ["W", 0.8344, 0.0072, 0.0602], ["S", 0.5012, 0.6744, 0.0021], ["S", 0.4997, 0.6743, 0.118], ["W", 0.6677, 0.1745, 0.0601], ["S", 0.3344, 0.841, 0.0021], ["S", 0.3338, 0.8401, 0.1181], ["W", 0.834, 0.5076, 0.0603], ["S", 0.5001, 0.1733, 0.0028], ["S", 0.5012, 0.1747, 0.1182], ["W", 0.0005, 0.8405, 0.06], ["S", 0.6674, 0.5087, 0.003], ["S", 0.6673, 0.5072, 0.1184], ["W", 0.0004, 0.3404, 0.0602], ["S", 0.6681, 0.0083, 0.0023], ["S", 0.6673, 0.0079, 0.1179], ["O", 0.8929, 0.044, 0.2733], ["Ta", 0.9413, 0.3351, 0.3953], ["O", 0.7179, 0.6953, 0.515], ["O", 0.3164, 0.726, 0.3649], ["O", 0.5013, 0.9721, 0.4297], ["Ta", 0.7004, 0.5201, 0.7578], ["Ta", 0.5539, 0.7202, 0.5109], ["O", 0.366, 0.2119, 0.3199], ["O", 0.9258, 0.248, 0.333], ["O", 0.9317, 0.2313, 0.7708], ["Ta", 0.1337, 0.716, 0.3521], ["O", 0.6765, 0.1203, 0.5134], ["O", 0.6073, 0.3118, 0.7635], ["O", 0.4024, 0.078, 0.5037], ["O", 0.0942, 0.3849, 0.4411], ["O", 0.9549, 0.7291, 0.3539], ["O", 0.9013, 0.4531, 0.7471], ["O", 0.2526, 0.3774, 0.8095], ["O", 0.4504, 0.4974, 0.5056], ["Ta", 0.6785, 0.1565, 0.6316], ["O", 0.9242, 0.8126, 0.4498], ["O", 0.1586, 0.4133, 0.7226], ["Ta", 0.0823, 0.2158, 0.4707], ["O", 0.1952, 0.311, 0.5284], ["O", 0.7446, 0.5241, 0.8283], ["O", 0.1934, 0.9603, 0.6404], ["O", 0.3428, 0.2247, 0.5773], ["O", 0.0096, 0.5179, 0.3722], ["Ta", 0.9865, 0.9026, 0.7468], ["O", 0.7275, 0.2563, 0.8351], ["Ta", 0.2794, 0.1101, 0.3791], ["O", 0.7413, 0.5363, 0.6866], ["O", 0.1522, 0.8967, 0.7438], ["O", 0.1001, 0.0845, 0.3478], ["Sm", 0.3755, 0.1189, 0.7621], ["O", 0.1078, 0.9626, 0.5538], ["O", 0.4588, 0.7368, 0.8081], ["Ta", 0.9175, 0.808, 0.5229], ["O", 0.9434, 0.93, 0.6821], ["O", 0.673, 0.5682, 0.3983], ["O", 0.4933, 0.0894, 0.6038], ["Ta", 0.1706, 0.6852, 0.5172], ["O", 0.2547, 0.8403, 0.5579], ["O", 0.7434, 0.3555, 0.606], ["O", 0.7932, 0.8829, 0.3612], ["O", 0.9407, 0.1427, 0.4123], ["O", 0.7215, 0.222, 0.6959], ["Ta", 0.7913, 0.0339, 0.5311], ["Ta", 0.1265, 0.2561, 0.7656], ["Ta", 0.504, 0.7836, 0.6293], ["O", 0.1037, 0.5091, 0.5491], ["Ta", 0.5184, 0.9215, 0.821], ["O", 0.3744, 0.7304, 0.5037], ["Ta", 0.9276, 0.0712, 0.3427], ["O", 0.6128, 0.3396, 0.4854], ["O", 0.0093, 0.0463, 0.7886], ["O", 0.2344, 0.2115, 0.4334], ["O", 0.8433, 0.7277, 0.7638], ["O", 0.5573, 0.4685, 0.6027], ["O", 0.4931, 0.453, 0.8666], ["O", 0.5012, 0.6863, 0.4365], ["O", 0.0435, 0.6658, 0.6711], ["O", 0.7612, 0.2636, 0.4211], ["O", 0.1958, 0.7191, 0.4467], ["O", 0.0709, 0.1706, 0.6166], ["O", 0.867, 0.9209, 0.5775], ["O", 0.6932, 0.9023, 0.4805], ["O", 0.4211, 0.1989, 0.8452], ["O", 0.8695, 0.6897, 0.589], ["O", 0.0085, 0.501, 0.2166], ["O", 0.9474, 0.2356, 0.5203], ["O", 0.3736, 0.9553, 0.8157], ["O", 0.6565, 0.3488, 0.9209], ["O", 0.2348, 0.1926, 0.7332], ["O", 0.3327, 0.7784, 0.6375], ["Ta", 0.7395, 0.5198, 0.6184], ["Ta", 0.0518, 0.5168, 0.7017], ["O", 0.5053, 0.6835, 0.6828], ["Ta", 0.3767, 0.4149, 0.5702], ["O", 0.5412, 0.5254, 0.7603], ["O", 0.5901, 0.9569, 0.8867], ["O", 0.6236, 0.9687, 0.6531], ["Ta", 0.7698, 0.2411, 0.7667], ["O", 0.2293, 0.6763, 0.7269], ["Sm", 0.503, 0.4111, 0.4414], ["Ta", 0.6235, 0.3458, 0.8577], ["O", 0.9588, 0.0275, 0.4968], ["O", 0.8328, 0.1611, 0.5982], ["O", 0.0031, 0.6948, 0.5128], ["Ta", 0.0533, 0.3345, 0.5848], ["Ta", 0.5881, 0.1678, 0.4638], ["Ta", 0.826, 0.7437, 0.3914], ["Ta", 0.3942, 0.7788, 0.4284], ["Sm", 0.3764, 0.5835, 0.7492], ["O", 0.0048, 0.4035, 0.6429], ["Ta", 0.0333, 0.9919, 0.6176], ["Ta", 0.2412, 0.8406, 0.6841], ["O", 0.2261, 0.9245, 0.3741], ["O", 0.4034, 0.9893, 0.7083], ["O", 0.4597, 0.1979, 0.409], ["Ta", 0.3288, 0.0441, 0.5661], ["O", 0.6475, 0.0381, 0.7727], ["O", 0.1414, 0.7139, 0.288], ["O", 0.2452, 0.4259, 0.612], ["O", 0.6172, 0.8787, 0.5651], ["O", 0.468, 0.636, 0.5786], ["H", 0.8872, 0.1045, 0.2488], ["H", 0.0426, 0.5732, 0.2423], ["H", 0.3053, 0.2034, 0.2928], ["H", 0.094, 0.5149, 0.2016], ["H", 0.4014, 0.4142, 0.8495], ["H", 0.6375, 0.0418, 0.906], ["H", 0.3824, 0.1121, 0.8638], ["H", 0.5435, 0.5518, 0.8582]]}, "structure_after_r2scan": {"lattice_angstrom": [[10.97, 0.0, 0.0], [-5.485, 9.5, 0.0], [0.0, 0.0, 26.923]], "sites_fractional": [["W", 0.1704, 0.6882, 0.0709], ["S", 0.8381, 0.3546, 0.0128], ["S", 0.8366, 0.3544, 0.1293], ["W", 0.3371, 0.0213, 0.0712], ["S", 0.0037, 0.6881, 0.0126], ["S", 0.0038, 0.6874, 0.1294], ["W", 0.1707, 0.188, 0.0711], ["S", 0.8375, 0.8547, 0.0129], ["S", 0.8378, 0.8551, 0.1296], ["W", 0.3377, 0.5209, 0.0709], ["S", 0.0042, 0.188, 0.0128], ["S", 0.0044, 0.1881, 0.1296], ["W", 0.5031, 0.8542, 0.071], ["S", 0.1704, 0.5209, 0.0128], ["S", 0.1714, 0.5216, 0.1289], ["W", 0.504, 0.3547, 0.0709], ["S", 0.1707, 0.0213, 0.0128], ["S", 0.1705, 0.0213, 0.1295], ["W", 0.6711, 0.6881, 0.0713], ["S", 0.337, 0.3541, 0.0126], ["S", 0.3376, 0.3545, 0.1293], ["W", 0.8381, 0.0216, 0.0712], ["S", 0.5044, 0.6878, 0.0128], ["S", 0.5038, 0.6878, 0.1293], ["W", 0.6705, 0.1886, 0.0709], ["S", 0.3371, 0.8551, 0.0126], ["S", 0.3369, 0.8545, 0.1294], ["W", 0.8373, 0.5211, 0.0709], ["S", 0.5031, 0.1876, 0.0126], ["S", 0.5039, 0.1882, 0.1294], ["W", 0.0041, 0.8546, 0.0712], ["S", 0.6706, 0.522, 0.0129], ["S", 0.6707, 0.5208, 0.1294], ["W", 0.0035, 0.3541, 0.0712], ["S", 0.6708, 0.0214, 0.0131], ["S", 0.6704, 0.0213, 0.1291], ["O", 0.9173, 0.0973, 0.2665], ["Ta", 0.9414, 0.3414, 0.3939], ["O", 0.717, 0.6899, 0.5088], ["O", 0.3235, 0.7265, 0.3609], ["O", 0.5035, 0.9729, 0.4255], ["Ta", 0.701, 0.5141, 0.7541], ["Ta", 0.5529, 0.7132, 0.5072], ["O", 0.3767, 0.2394, 0.3199], ["O", 0.9291, 0.2642, 0.3313], ["O", 0.9178, 0.2097, 0.7658], ["Ta", 0.1409, 0.7176, 0.3477], ["O", 0.6737, 0.1179, 0.5084], ["O", 0.6099, 0.3077, 0.7592], ["O", 0.4032, 0.0782, 0.5003], ["O", 0.0962, 0.3876, 0.4395], ["O", 0.9682, 0.7411, 0.3464], ["O", 0.8968, 0.4475, 0.7436], ["O", 0.2472, 0.352, 0.8057], ["O", 0.4486, 0.4921, 0.5021], ["Ta", 0.6775, 0.1527, 0.6277], ["O", 0.9232, 0.8146, 0.443], ["O", 0.148, 0.4011, 0.721], ["Ta", 0.0812, 0.215, 0.4663], ["O", 0.1942, 0.3077, 0.5245], ["O", 0.7462, 0.5265, 0.8243], ["O", 0.1877, 0.9485, 0.6335], ["O", 0.3385, 0.2183, 0.5745], ["O", 0.0125, 0.5273, 0.3732], ["Ta", 0.9842, 0.8967, 0.7414], ["O", 0.7547, 0.2781, 0.8328], ["Ta", 0.2807, 0.1138, 0.3733], ["O", 0.7389, 0.5321, 0.6817], ["O", 0.1444, 0.8815, 0.7365], ["O", 0.104, 0.0895, 0.3412], ["Sm", 0.375, 0.1056, 0.7604], ["O", 0.1054, 0.9578, 0.5473], ["O", 0.4577, 0.735, 0.8065], ["Ta", 0.9182, 0.805, 0.5161], ["O", 0.9406, 0.9265, 0.6769], ["O", 0.6851, 0.5815, 0.3865], ["O", 0.4908, 0.0854, 0.6001], ["Ta", 0.1705, 0.681, 0.5114], ["O", 0.2525, 0.8352, 0.552], ["O", 0.7454, 0.3526, 0.6021], ["O", 0.8023, 0.8945, 0.3502], ["O", 0.945, 0.149, 0.4065], ["O", 0.7212, 0.2142, 0.6922], ["Ta", 0.7852, 0.0304, 0.5253], ["Ta", 0.1163, 0.2388, 0.7615], ["Ta", 0.5022, 0.7781, 0.625], ["O", 0.1015, 0.5057, 0.5454], ["Ta", 0.4933, 0.9115, 0.8235], ["O", 0.3727, 0.7225, 0.4989], ["Ta", 0.9354, 0.0861, 0.3357], ["O", 0.6133, 0.3443, 0.4799], ["O", 0.0034, 0.0331, 0.7866], ["O", 0.2275, 0.2027, 0.429], ["O", 0.8399, 0.7231, 0.7576], ["O", 0.561, 0.4646, 0.5968], ["O", 0.4925, 0.4426, 0.8641], ["O", 0.4995, 0.6753, 0.4325], ["O", 0.0359, 0.6501, 0.6629], ["O", 0.7584, 0.2648, 0.4179], ["O", 0.2028, 0.7263, 0.4414], ["O", 0.0656, 0.1619, 0.6103], ["O", 0.863, 0.9158, 0.5708], ["O", 0.6845, 0.8967, 0.475], ["O", 0.452, 0.1873, 0.8459], ["O", 0.8719, 0.691, 0.5836], ["O", 0.0069, 0.3988, 0.2388], ["O", 0.9453, 0.2333, 0.5158], ["O", 0.3361, 0.9229, 0.8152], ["O", 0.6819, 0.3717, 0.9216], ["O", 0.2167, 0.1697, 0.7271], ["O", 0.3288, 0.7689, 0.6315], ["Ta", 0.7438, 0.5187, 0.6138], ["Ta", 0.0449, 0.5058, 0.6971], ["O", 0.5061, 0.6797, 0.6784], ["Ta", 0.3767, 0.4094, 0.5665], ["O", 0.5386, 0.5133, 0.7563], ["O", 0.5607, 0.949, 0.8886], ["O", 0.6206, 0.9635, 0.6484], ["Ta", 0.7654, 0.2377, 0.7645], ["O", 0.2206, 0.667, 0.7211], ["Sm", 0.509, 0.4259, 0.4321], ["Ta", 0.6419, 0.3533, 0.8589], ["O", 0.9523, 0.0247, 0.4909], ["O", 0.8286, 0.154, 0.5928], ["O", 0.0024, 0.6912, 0.5058], ["Ta", 0.0526, 0.3295, 0.5796], ["Ta", 0.5843, 0.1701, 0.4594], ["Ta", 0.8368, 0.7568, 0.3818], ["Ta", 0.4002, 0.7794, 0.4245], ["Sm", 0.3732, 0.5766, 0.7465], ["O", 0.0022, 0.3904, 0.6391], ["Ta", 0.0255, 0.9824, 0.6118], ["Ta", 0.2329, 0.829, 0.6776], ["O", 0.2351, 0.9303, 0.3648], ["O", 0.3959, 0.9757, 0.7019], ["O", 0.4587, 0.1959, 0.4055], ["Ta", 0.3265, 0.0396, 0.5624], ["O", 0.6102, 0.0454, 0.7758], ["O", 0.1401, 0.6912, 0.2844], ["O", 0.2441, 0.4194, 0.6081], ["O", 0.6152, 0.8722, 0.5603], ["O", 0.4677, 0.6296, 0.5748], ["H", 0.9263, 0.1844, 0.2509], ["H", 0.0224, 0.4818, 0.2576], ["H", 0.3296, 0.2388, 0.2896], ["H", 0.0832, 0.4511, 0.2158], ["H", 0.4003, 0.3992, 0.8476], ["H", 0.5936, 0.9967, 0.9199], ["H", 0.3933, 0.117, 0.8702], ["H", 0.5358, 0.5426, 0.8582]]}, "definitions": "The barrier for holes is the channel's valence edge less the insulator's, and that for electrons is the insulator's conduction edge less the channel's. By our own rule, the glass's valence edge passes over one filled level for every 20 anions, which in oxides usually puts it 0.2 to 0.7 eV under the highest, and with nitrogen can put it further. Its conduction edge passes over up to as many empty levels that are spread over fewer than ten atoms.", "run_times": ["r²SCAN and HSE06 on the channel in our DFT code, 2 runs (3 to 12 atoms): 22 to 28 s each on 16 vCPUs (AMD EPYC, Intel Xeon).", "melt, quench and vibrations of the glass with PET-MAD, 6 runs (102 atoms): 1,715 to 2,418 s each on 4 vCPUs (AMD EPYC).", "r²SCAN relaxation of the glass in our DFT code, 6 runs (102 atoms): 250 to 516 s each on 16 vCPUs (AMD EPYC, Intel Xeon).", "levels of the glass in our DFT code, once with HSE06 and twice with dielectric-dependent PBE0, 6 runs (102 atoms): 305 to 469 s each on 16 vCPUs (AMD EPYC, Intel Xeon).", "melt and quench of the film with PET-MAD, 16 runs (114 atoms): 1,420 to 2,032 s each on 4 vCPUs (AMD EPYC).", "relaxation of the sheet on the film with PET-MAD and D3, 16 runs (150 atoms): 316 to 597 s each on 4 vCPUs (AMD EPYC).", "r²SCAN+rVV10 relaxation of the stack in our DFT code, 16 runs (150 atoms): 61 to 243 s each on 16 vCPUs (AMD EPYC, Intel Xeon)."]}